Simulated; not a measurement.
{"formula": "Cs3Sn2Br9", "space_group": "P-3m1", "property": "band gap", "method": {"name": "HSE06, without phonons or spin–orbit coupling, but for the values that name the coupling", "program": "dft", "known_error": "In our tests HSE06 closed several narrow gaps, of up to 0.3 eV, and an optical one of 0.75 eV. A zero can also be false where the real crystal has a lower symmetry."}, "notes": ["The calculation keeps the crystal's symmetry, so it could miss a gap that needs orbitals or charges to order, or atoms to pair."], "caution": "The crystal's structure or ground state is in some doubt; see the notes after the results.", "structure": {"cell": {"a": 7.744, "c": 9.526}, "sites": [["Cs", "1a", 0, 0, 0], ["Cs", "2d", "1/3", "2/3", 0.3388], ["Sn", "2d", "1/3", "2/3", 0.8157], ["Br", "3e", 0.5, 0, 0], ["Br", "6i", 0.1677, 0.8323, 0.6659]], "relaxed_in": "r²SCAN+rVV10", "starting_structure": "a calculated one from the Alexandria database"}, "values": {"band_gap_eV": 0.0, "band_gap_with_spin_orbit_eV": 0.0}, "ground_state": {"method": "r²SCAN+rVV10", "program": "dft", "energy_above_hull_meV_per_atom": 12, "band_gap_eV": 0.0, "band_gap_with_spin_orbit_eV": 0.0, "magnetic_order": "none"}, "notes_on_the_results": {"notes": ["The valence and conduction bands overlap, by at least 0.07 eV.", "When HSE06 is made self-consistent with spin–orbit coupling, any gap is still under 0.05 eV.", "The remaining notes are on the crystal's structure and ground state.", "The ground state's bands, in r²SCAN+rVV10, touch or overlap only slightly, and that functional can close a real gap."]}, "run_times": {"this_property": ["HSE06 single point with band energies (14 atoms, 36 k-points, bands at 6 k-points): 44 s on 16 vCPUs (Intel Xeon).", "HSE06+SOC single point with band energies (14 atoms, 36 k-points, bands at 1 k-point): 2.1 min on 32 vCPUs (Intel Xeon).", "Together these used 78 vCPU-minutes."]}}